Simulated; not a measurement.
{"formula": "Ag2B2SeS3", "space_group": "C2", "property": "surface energy and band edges", "of": {"face": "(0 0 1)", "terminations": ["Ag, with Se at 0.49 Å beneath it as cut", "S, with B at 0.18 Å beneath it as cut"]}, "method": {"name": "r²SCAN on a slab, with HSE06 for the band edges that are marked so", "program": "dft", "known_error": "In our tests on ten faces, ionisation energies were on average 0.4 eV off in HSE06 and 0.8 in r²SCAN, and up to 1.1 and 1.7 too low (MgO), and seven faces' affinities 0.3 and 0.4 eV off on average, and up to 0.9 and 1.2; the surface energy is untested."}, "notes": ["The band edges are the crystal's own, and leave out the face's states in the gap, which either side may hold.", "The cut breaks 10.9 Ag–S (2.53 to 2.63 Å) and 3.6 B–Se (2.12 Å) bonds per nm², for the two new faces together.", "The slab's two sides differ, so its energy and stress are their means, and any pair of numbers is in the order of the terminations.", "The slab is bare and stoichiometric. A learned potential (PET-OMat) chose its cut and starting positions, from which r²SCAN relaxed it, with its middle held. A reconstruction may have been missed.", "The remaining notes are on the crystal's structure and ground state.", "r²SCAN puts Cu's and Ag's filled d levels too high, so such a compound's gap is typically 0.6 to 1.1 eV too narrow, and can close."], "structure": {"cell": {"a": 10.075, "b": 5.472, "c": 5.699, "beta": 121.21}, "sites": [["Ag", "4c", 0.1391, 0, 0.8991], ["B", "4c", 0.1289, 0.463, 0.3893], ["Se", "2a", 0, 0.6348, 0], ["S", "2b", 0, 0.296, 0.5], ["S", "4c", 0.2593, 0.2235, 0.3529]], "relaxed_in": "r²SCAN", "starting_structure": "a guess, made by putting other elements into a known structure and scaling its cell", "slab": {"atoms": 40, "thickness_A": 24.4, "surface_cell": {"a": 5.47, "b": 5.73, "gamma": 61.5}}}, "values": {"mean_surface_energy_J_per_m2": 0.3, "ionisation_energy_eV": [5.01, 5.9], "electron_affinity_eV": [2.84, 3.73], "ionisation_energy_hse06_eV": [5.34, 6.31], "electron_affinity_hse06_eV": [2.6, 3.56], "empty_surface_states_below_conduction_bottom_eV": 0.58, "mean_tensile_surface_stress_averaged_over_directions_N_per_m": 0.9, "outer_atoms_move_out_from_slab_middle_A": [{"Ag": -0.4}, {"S": -0.21}]}, "ground_state": {"method": "r²SCAN", "program": "dft", "energy_above_hull_meV_per_atom": 83, "magnetic_order": "none"}, "run_times": {"this_property": ["The learned potential PET-OMat, first guess at the structure, which DFT may not use (8 atoms): 10 s on 4 vCPUs (AMD EPYC).", "The learned potential PET-OMat, screening and relaxations of candidate slabs, 4 runs (at most 128 atoms): from 1.7 min (1 face) to 8.3 min (14 faces) on 16 vCPUs, summing to 14 min.", "r²SCAN single point, 10 runs (cell with vacuum): from 8 s (48 atoms, 6 k-points) to 25 s (80 atoms, 8 k-points) on 16 vCPUs, summing to 2.7 min.", "r²SCAN single point, 6 runs: from 7 s (8 atoms, 80 k-points) to 42 s (56 atoms, 3 k-points, cell with vacuum) on 4 vCPUs (Intel Xeon), summing to 2.2 min.", "r²SCAN relaxation in a fixed cell, 6 runs (cell with vacuum): from 9 s (24 atoms, 9 k-points, 6 steps) to 62 s (80 atoms, 6 k-points, 7 steps) on 16 vCPUs, summing to 3.2 min.", "r²SCAN single point with band energies, 3 runs (cell with vacuum): from 32 s (40 atoms, 16 k-points, bands at 38 k-points) to 2.1 min (80 atoms, 8 k-points, bands at 18 k-points) on 16 vCPUs, summing to 4.2 min.", "r²SCAN single point with band energies, 2 runs (8 atoms, bands at 1 k-point): 7 s (48 k-points) and 9 s (75 k-points) on 4 vCPUs (Intel Xeon).", "HSE06 single point with band energies (8 atoms, 75 k-points, bands at 6 k-points): 14 s on 16 vCPUs (AMD EPYC).", "HSE06 single point, 3 runs (cell with vacuum): from 19 s (24 atoms, 9 k-points) to 94 s (56 atoms, 3 k-points) on 16 vCPUs, summing to 3.0 min.", "Together these used 7.6 vCPU-hours.", "These runs were for 5 cuts of its faces together."]}}